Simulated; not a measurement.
{"formula": "Cu2AuAl", "space_group": "I-4m2", "property": "relaxed structure and formation energy", "method": {"name": "r²SCAN", "program": "our DFT code", "known_error": "On alloys and other crystals with few anions or none in our tests, it missed measured formation enthalpies by 0.05 eV per atom and volumes by 1.5% on average. Its competing phases and elements may have used any of our builds. Put on one zero, their energies agreed within 0.13 meV per atom in nine of ten, but about one magnetic run in fifty ended in another state."}, "notes": ["A learned potential took the relaxation's first steps, and DFT finished it. No distortion of lower symmetry was looked for, except any that an order of spins or orbitals brings, so the crystal may be unstable against one.", "The values with spin–orbit coupling rest on a further run, with no atom moved. All the others leave it out. In our tests on six compounds, our DFT code and VASP differed by 0.01 eV per atom on average in the coupling's effect on the formation energy.", "The hull is built from a list of measured and predicted phases of these elements, in the same method. Most of those were relaxed by a learned potential and then loosely by DFT, which in a few left the potential's cell as it was.", "In our tests the cohesive energies of 22 transition metals missed by 0.4 eV per atom on average, and a compound carries its elements' errors in proportion.", "The states at the Fermi level are averaged over about 0.1 eV.", "A label such as Cu1 counts that element's sites, in the structure's order.", "The formation energy is relative to fcc Cu, fcc Au and fcc Al."], "structure": {"cell": {"a": 3.783, "c": 7.612}, "sites": [["Cu", "2a", 0, 0, 0], ["Cu", "2c", 0, 0.5, 0.25], ["Au", "2b", 0, 0, 0.5], ["Al", "2d", 0, 0.5, 0.75]], "relaxed_in": "r²SCAN", "before_relaxation": {"source": "a calculated one from the Alexandria database", "space_group": "I-4m2", "cell": {"a": 3.803, "c": 7.798}, "sites": [["Cu", "2a", 0, 0, 0], ["Cu", "2c", 0, 0.5, 0.25], ["Au", "2b", 0, 0, 0.5], ["Al", "2d", 0, 0.5, 0.75]]}}, "values": {"formation_energy_eV_per_atom": -0.238, "energy_above_hull_meV_per_atom": 7, "cohesive_energy_eV_per_atom": 3.94, "band_gap_eV": 0.0, "states_at_fermi_level_per_eV_per_atom": 0.31, "unenhanced_sommerfeld_coefficient_mJ_per_K2_per_mol_of_atoms": 0.73, "density_g_per_cm3": 10.7, "volume_Å3_per_atom": 13.61, "magnetic_order": "none", "formation_energy_with_spin_orbit_eV_per_atom": -0.255, "band_gap_with_spin_orbit_eV": 0.0, "states_at_fermi_level_with_spin_orbit_per_eV_per_atom": 0.31, "dimensions_of_bonding": 3, "is_polar": false, "nearest_neighbours_Å": {"Cu–Al": 2.67, "Cu–Au": 2.67}, "neighbours": {"Cu1": "4 Au at 2.67 Å, 4 Cu at 2.68 Å and 4 Al at 2.68 Å [cuboctahedron]", "Cu2": "4 Al at 2.67 Å, 4 Cu at 2.68 Å and 4 Au at 2.68 Å [cuboctahedron]", "Au": "8 Cu (4 at 2.67 and 4 at 2.68 Å) and 4 Al at 2.68 Å [cuboctahedron]", "Al": "8 Cu (4 at 2.67 and 4 at 2.68 Å) and 4 Au at 2.68 Å [cuboctahedron]"}, "shortest_distances_of_other_pairs_Å": {"Au–Au": 3.78, "Al–Al": 3.78}, "lowest_mixture_of_other_formulas": [{"formula": "Cu10Al3", "space_group": "P6_3/m", "share_of_atoms": 0.552, "formation_energy_eV_per_atom": -0.188, "structure_is_by_analogy": true}, {"formula": "CuAu4Al2", "space_group": "R-3m", "share_of_atoms": 0.429, "formation_energy_eV_per_atom": -0.293, "structure_is_from": "Alexandria"}, {"formula": "Cu3Au", "space_group": "Pm-3m", "share_of_atoms": 0.019, "formation_energy_eV_per_atom": -0.041, "structure_is_from": "the Materials Project"}], "energy_above_that_mixture_meV_per_atom": -8}, "notes_on_the_results": {"notes": ["The crystal lies 7 meV per atom above another structure of this formula, one built by analogy with a form of Cu₂AuGa, in space group Pmmn. That structure has a formation energy of −0.245 eV per atom and 13.6 Å³ per atom, and is listed with 8 atoms in its primitive cell. On its own mesh of k-points, that structure's gap is zero in r²SCAN.", "No lower state came from starting with parallel spins."]}, "run_times": {"relaxation_and_ground_state": ["The learned potential PET-MAD, first guess at the structure, which DFT may not use (4 atoms): 21 s on 4 vCPUs (Intel Xeon).", "Our DFT code, r²SCAN single point, 4 runs (4 atoms): from 10 s (144 k-points, spin-polarised) to 17 s (600 k-points, spin-polarised, light settings) on 4 vCPUs (Intel Xeon), summing to 52 s.", "Our DFT code, r²SCAN relaxation (4 atoms, 800 k-points, 4 steps): 19 s on 4 vCPUs (Intel Xeon).", "Our DFT code, r²SCAN relaxation (4 atoms, 3,888 k-points, 6 steps): 23 s on 16 vCPUs (Intel Xeon).", "Our DFT code, r²SCAN single point with band energies (4 atoms, 864 k-points, bands at 301 k-points): 31 s on 4 vCPUs (Intel Xeon).", "Our DFT code, r²SCAN single point with density of states (4 atoms, 15×15×15 k-mesh): 42 s on 4 vCPUs (Intel Xeon).", "Our DFT code, r²SCAN+SOC single point with density of states (4 atoms, 15×15×15 k-mesh): 41 s on 16 vCPUs (Intel Xeon).", "Together these used 28 vCPU-minutes."]}}